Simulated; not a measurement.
{"formula": "Sc8Ru2Pt", "space_group": "Imm2", "property": "electric field gradients and quadrupole couplings", "method": {"name": "r²SCAN", "program": "dft", "known_error": "These runs use's own PAW data, which differ from the ground state's."}, "notes": ["The gradients are for atoms at rest. Vzz is the tensor's principal value of largest size. A coupling is the size of eQVzz/h, for the isotope's tabulated quadrupole moment Q (Stone, IAEA, INDC(NDS)-0833, 2021). A site's number counts its element's sites in the structure's order.", "Spin–orbit coupling is left out, which can move the gradients at and beside Pt. In our tests it moved some heavy elements' by next to nothing, and Bi's in Bi₂Se₃ by over half.", "We haven't compared a gradient at Pt with measurement, so the known error doesn't cover it."], "caution": "Some of these results are doubtful; see the notes after them.", "structure": {"cell": {"a": 4.728, "b": 14.651, "c": 6.421}, "sites": [["Sc", "2a", 0, 0, 0], ["Sc", "2b", 0, 0.5, 0.1977], ["Sc", "4d", 0, 0.1587, 0.6263], ["Sc", "4d", 0, 0.2085, 0.091], ["Sc", "4d", 0, 0.3908, 0.777], ["Ru", "4d", 0, 0.3301, 0.3938], ["Pt", "2a", 0, 0, 0.4084]], "relaxed_in": "r²SCAN", "starting_structure": "a calculated one from the Alexandria database"}, "values": {"sites": {"Sc1": {"Vzz_1e21_V_per_m2": 2.7, "asymmetry": 0.53, "isotope": "45Sc", "quadrupole_coupling_size_MHz": 14.4, "highest_NQR_line_MHz": 2.98}, "Sc2": {"Vzz_1e21_V_per_m2": -1.86, "asymmetry": 0.05, "isotope": "45Sc", "quadrupole_coupling_size_MHz": 9.92, "highest_NQR_line_MHz": 2.12}, "Sc3": {"Vzz_1e21_V_per_m2": 2.28, "asymmetry": 0.9, "isotope": "45Sc", "quadrupole_coupling_size_MHz": 12.1, "highest_NQR_line_MHz": 2.37}, "Sc4": {"Vzz_1e21_V_per_m2": 3.66, "asymmetry": 0.28, "isotope": "45Sc", "quadrupole_coupling_size_MHz": 19.5, "highest_NQR_line_MHz": 4.14}, "Sc5": {"Vzz_1e21_V_per_m2": 2.55, "asymmetry": 0.45, "isotope": "45Sc", "quadrupole_coupling_size_MHz": 13.5, "highest_NQR_line_MHz": 2.84}, "Ru": {"Vzz_1e21_V_per_m2": 8.6, "asymmetry": 0.21, "isotope": "101Ru", "quadrupole_coupling_size_MHz": 95.7, "highest_NQR_line_MHz": 28.4}, "Pt": {"Vzz_1e21_V_per_m2": -16.8, "asymmetry": 0.48, "Vzz_axis": "along a"}}}, "ground_state": {"method": "r²SCAN", "program": "dft", "energy_above_hull_meV_per_atom": 26, "magnetic_order": "none"}, "notes_on_the_results": {"notes": ["By Löwdin's projections in the DFT code, Pt's d orbitals hold 8.95 electrons, and dxy + dx²−y² − (dxz + dyz)/2 − dz² is +0.03, with z along the axis of Vzz. These counts move charge from anions to cations, so they compare only between sites with like neighbours, and to about 0.03 electron. A positive imbalance makes Vzz more positive, but uneven p orbitals, which aren't counted, often outweigh it.", "The gradient at Pt is what is left of large parts that cancel.", "At Sc1, Sc2, Sc3, Sc4, Sc5 and Ru, a coarser mesh of k-points may change the gradient by up to a quarter, or by 0.04 × 10²¹ V/m² where it is small.", "Where the asymmetry is near 1, Vzz's sign and axis say little."]}, "run_times": {"this_property": ["r²SCAN single point with electric field gradients (11 atoms, 1,024 k-points): 3.2 min on 4 vCPUs (Intel Xeon).", "r²SCAN single point with electric field gradients on a coarser k-mesh as a check (11 atoms, 384 k-points): 98 s on 4 vCPUs (Intel Xeon).", "r²SCAN single point (11 atoms, 384 k-points): 62 s on 4 vCPUs (AMD EPYC).", "Together these used 23 vCPU-minutes."]}}